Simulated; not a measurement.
{"formula": "Cu5Cr2O10", "space_group": "P-1", "property": "relaxed structure and formation energy", "method": {"name": "r²SCAN", "program": "dft", "known_error": "On oxides and halides in our tests, it missed measured formation enthalpies by 0.07 eV per atom and volumes by 1% on average. Its competing phases and elements may have used any of our builds. Put on one zero, their energies agreed within 0.13 meV per atom in nine of ten, but about one magnetic run in fifty ended in another state."}, "notes": ["The hull is built from a list of measured and predicted phases of these elements, in the same method. Most of those were relaxed by a learned potential and then loosely by DFT, which in a few left the potential's cell as it was.", "In our tests the cohesive energies of 22 transition metals missed by 0.4 eV per atom on average, and a compound carries its elements' errors in proportion.", "A label such as Cu1 counts that element's sites, in the structure's order.", "The formation energy is relative to fcc Cu, antiferromagnetic bcc Cr and O₂ molecules.", "Our list of phases has no other structure of this formula, so none was compared.", "r²SCAN binds monovalent Cu in oxides too weakly against divalent Cu and the metal, by about 0.1 eV for each Cu atom in our test against measurement. So it makes Cu₂O unstable against CuO and Cu, though the real one is stable.", "Without a U, r²SCAN can turn an insulating oxide or halide with moments into a metal.", "r²SCAN can give a metal moments that are too large, or that the real one lacks, and can choose the wrong order."], "caution": "Some of these results are doubtful; see the notes after them.", "values": {"formation_energy_eV_per_atom": -1.21, "energy_above_hull_meV_per_atom": 49, "cohesive_energy_eV_per_atom": 4.44, "band_gap_eV": 0.0, "states_at_fermi_level_per_eV_per_atom": 0.16, "unenhanced_sommerfeld_coefficient_mJ_per_K2_per_mol_of_atoms": 0.39, "density_g_per_cm3": 4.73, "volume_Å3_per_atom": 12.01, "magnetic_order": "ferromagnetic", "kind_of_order_is_decided_in_this_method": false, "net_moment_μB_per_formula_unit": 3.0, "dimensions_of_bonding": 3, "is_polar": false, "nearest_neighbours_Å": {"Cr–O": 1.62, "Cu–O": 1.89}, "neighbours": {"Cu1": "4 O (2 at 1.89 and 2 at 2.05 Å) [CuO₄ square, angles 84 to 96°]", "Cu2": "5 O at 1.93 to 2.20 Å [CuO₅ trigonal bipyramid]", "Cu3": "5 O at 1.94 to 2.31 Å", "Cr": "4 O at 1.62 to 1.71 Å [CrO₄ tetrahedron]", "O1": "1 Cr at 1.67 Å and 2 Cu at 2.01 Å", "O2": "1 Cr at 1.69 Å and 2 Cu at 1.94 and 2.20 Å", "O3": "1 Cr at 1.71 Å and 3 Cu (1 at 2.05, 1 at 2.09 and 1 at 2.31 Å)", "O4": "4 Cu at 1.89 to 1.97 Å", "O5": "1 Cr at 1.62 Å and 1 Cu at 1.93 Å (Cr–O–Cu 127°)"}, "shortest_distances_of_other_pairs_Å": {"Cu–Cu": 2.85, "Cu–Cr": 3.06, "Cr–Cr": 3.9}, "lowest_mixture_of_other_formulas": [{"formula": "CuO", "space_group": "C2/c", "share_of_atoms": 0.471, "formation_energy_eV_per_atom": -0.771, "structure_is_from": "the Materials Project"}, {"formula": "CuCrO4", "space_group": "C2/c", "share_of_atoms": 0.353, "formation_energy_eV_per_atom": -1.447, "structure_is_from": "our own calculations"}, {"formula": "CrO2", "space_group": "P4_2/mnm", "share_of_atoms": 0.176, "formation_energy_eV_per_atom": -2.185, "structure_is_from": "the Materials Project"}], "energy_above_that_mixture_meV_per_atom": 49}, "structure": {"cell": {"a": 5.302, "b": 5.317, "c": 7.865, "alpha": 90.94, "beta": 98.05, "gamma": 111.22}, "sites": [["Cu", "1a", 0, 0, 0], ["Cu", "2i", 0.232, 0.1307, 0.6541], ["Cu", "2i", 0.4214, 0.7228, 0.9304], ["Cr", "2i", 0.1463, 0.4661, 0.2905], ["O", "2i", 0.0969, 0.2096, 0.4173], ["O", "2i", 0.1425, 0.4687, 0.7595], ["O", "2i", 0.2449, 0.3802, 0.1071], ["O", "2i", 0.3035, 0.0297, 0.8906], ["O", "2i", 0.3925, 0.7357, 0.3838]], "relaxed_in": "r²SCAN", "before_relaxation": {"source": "a calculated one from the Open Quantum Materials Database", "space_group": "P-1", "cell": {"a": 5.237, "b": 5.256, "c": 7.692, "alpha": 93.43, "beta": 95.19, "gamma": 111.05}, "sites": [["Cu", "1a", 0, 0, 0], ["Cu", "2i", 0.2486, 0.1061, 0.6376], ["Cu", "2i", 0.3912, 0.7103, 0.9466], ["Cr", "2i", 0.143, 0.4632, 0.2948], ["O", "2i", 0.1177, 0.1813, 0.4044], ["O", "2i", 0.1439, 0.4613, 0.7544], ["O", "2i", 0.2495, 0.3902, 0.0956], ["O", "2i", 0.3175, 0.0278, 0.8797], ["O", "2i", 0.3844, 0.7364, 0.409]]}}, "notes_on_the_results": {"notes": ["DFT reaches this structure both by itself and after a learned potential has taken the relaxation's first steps. No distortion of lower symmetry was looked for, except any that an order of spins or orbitals brings, so the crystal may be unstable against one.", "The states at the Fermi level are averaged over about 0.1 eV. Its bands overlap so little that this average may be what gives it most of them, so they and the Sommerfeld coefficient are only rough.", "Through its 4 O, Cu1 shares edges with 2 Cu, and corners with 6 Cu (Cu–O–Cu 108 to 120°) and 2 Cr. Through its 5 O, Cu2 shares an edge with 1 Cu, and corners with 4 Cu (Cu–O–Cu 108 to 123°) and 4 Cr. Through its 5 O, Cu3 shares edges with 3 Cu, and corners with 5 Cu (Cu–O–Cu 112 to 123°) and 3 Cr. Through its 4 O, Cr shares corners with 8 Cu.", "The magnetic order is undecided, since the lowest states are too close to rank with confidence.", "It has no gap, as the valence and conduction bands overlap, by at least 0.14 eV."]}, "run_times": {"relaxation_and_ground_state": ["The learned potential PET-OMat, first guess at the structure, which DFT may not use (17 atoms): 10 s on 4 vCPUs (AMD EPYC).", "r²SCAN single point (17 atoms, 48 k-points, spin-polarised): 13 s on 4 vCPUs (AMD EPYC 9R05).", "r²SCAN single point (17 atoms, 480 k-points, spin-polarised): 5 s on one H100 GPU.", "r²SCAN single point (17 atoms, 576 k-points, spin-polarised): 94 s on 16 vCPUs (Intel Xeon).", "r²SCAN relaxation, 2 runs (17 atoms, spin-polarised): 22 s (75 k-points, 8 steps) and 41 s (196 k-points, 7 steps) on 16 vCPUs (AMD EPYC).", "r²SCAN single point, 2 runs (17 atoms, spin-polarised): 71 s (60 k-points) and 4.5 min (120 k-points, light settings) on 4 vCPUs (Intel Xeon).", "r²SCAN single point, 30 runs: from 6 s (17 atoms, 168 k-points, light settings) to 2.7 min (34 atoms, 288 k-points, spin-polarised) on 16 vCPUs, summing to 18 min.", "r²SCAN single point, 8 runs (spin-polarised, light settings): from 3 s to 7 s (both of those: 17 atoms, 168 k-points) on one H100 GPU, summing to 32 s.", "r²SCAN single point, 13 runs (spin-polarised, light settings): from 32 s (17 atoms, 168 k-points) to 2.8 min (34 atoms, 84 k-points) on 4 vCPUs, summing to 20 min.", "r²SCAN relaxation (34 atoms, 48 k-points, spin-polarised, 7 steps): 30 s on 16 vCPUs (AMD EPYC).", "r²SCAN single point with band energies, 4 runs (17 atoms, 576 k-points, spin-polarised): from 61 s (bands at 67 k-points) to 72 s (bands at 294 k-points) on 16 vCPUs (AMD EPYC), summing to 4.5 min.", "r²SCAN single point with band energies, 2 runs (17 atoms, 576 k-points, spin-polarised): 5 s (bands at 15 k-points) and 6 s (bands at 45 k-points) on one H100 GPU.", "Together these used 8.5 vCPU-hours and 47 s of an H100."]}}